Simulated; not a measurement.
{"formula": "Pu2SeS2", "space_group": "Immm", "property": "effective masses", "method": {"name": "r²SCAN+rVV10 without spin–orbit coupling or phonons, as the bare bands' conductivity masses, averaged over each edge's carriers at 300 K", "program": "The DFT code and BoltzTraP2 26.3.1"}, "notes": ["A carrier's mass is the harmonic mean over directions.", "The distance to the next band is the least at one k-point, among the states within 0.1 eV of the edge.", "The masses are averaged over magnetic domains.", "The moments are held in their order, which a real crystal may have lost at 300 K. Another order, even of nearly the same energy, can halve or double a heavy mass.", "Values are capped at 50 mₑ. A heavier mass is only rough, and the interpolation's noise can make it far too light.", "In reality an actinide's 5f bands are much changed by spin–orbit coupling and by correlation, which are left out, so the figures for any edge that is made of them are only a rough guide.", "The remaining notes are on the crystal's structure and ground state.", "A partly filled 5f shell has several states in r²SCAN, and a calculation can end in one that is up to 0.1 eV per atom above the lowest, with another gap and another ranking of the magnetic orders.", "r²SCAN puts the filled 5f levels of plutonium too high and the empty ones too low, so the real gap may be much wider than r²SCAN's.", "With spin–orbit coupling a gap in r²SCAN+rVV10 is usually too narrow, so it needn't be nearer the real one than the gap without.", "r²SCAN+rVV10 can choose the wrong magnetic order, or give one to a crystal that really has none."], "caution": "Some of these results are doubtful; see the notes after them.", "values": {"electron_mass_mₑ": 20, "electron_masses_by_direction_mₑ": {"along b": 15, "along c": 23, "along a": 23}, "electron_density_of_states_mass_mₑ": 16, "effective_density_of_conduction_states_at_300_K_per_cm3": 1.6e+21, "distance_to_the_next_conduction_band_of_its_spin_eV": 0.0, "hole_mass_mₑ": 32, "hole_masses_by_direction_mₑ": {"along c": 18, "along b": 45, "along a": "over 50"}, "hole_density_of_states_mass_mₑ": 21, "effective_density_of_valence_states_at_300_K_per_cm3": 2.4e+21, "distance_to_the_next_valence_band_of_its_spin_eV": 0.0}, "structure": {"cell": {"a": 4.153, "b": 5.454, "c": 13.13}, "sites": [["Pu", "4i", 0, 0, 0.1576], ["Se", "2b", 0, 0.5, 0.5], ["S", "4j", 0.5, 0, 0.2978]], "relaxed_in": "r²SCAN+rVV10", "starting_structure": "a calculated one from the Alexandria database"}, "ground_state": {"method": "r²SCAN+rVV10", "program": "dft", "energy_above_hull_meV_per_atom": 105, "magnetic_order": "antiferromagnetic", "kind_of_order_is_decided_in_this_method": false}, "notes_on_the_results": {"notes": ["Holes: 18.4 mₑ along c, 45.0 along b and 55 along a, with a harmonic mean of 31.6. Their density-of-states mass, with all bands and valleys, is 21.1 mₑ. At the edge's own wavevector, the next band of its spin lies 0.16 eV lower. Among the states within 0.1 eV of the edge, that vertical distance falls to zero.", "The gap of these bands, 0.77 eV, is well under HSE06's, 1.96, so their edges may be other states than the real ones, or have other shapes.", "The magnetic cell is twice as large as the crystal's primitive cell. That folds the bands, so the next band can be the same one, brought from another wavevector.", "The remaining notes are on the crystal's structure and ground state.", "The ground state's moments on plutonium are the spins alone, without the orbital moments that spin–orbit coupling brings. The real moments on plutonium, and their order, may be quite different, or they may vanish.", "In its magnetic order, a distortion strains the crystal by up to 0.3%, which is averaged out in the structure that is given."], "on_the_method": {"known_error": "We have no test on magnets or on bands as narrow as its electrons' and holes', whose masses depend strongly on the functional, and whose real carriers often hop as small polarons."}}, "run_times": {"this_property": ["r²SCAN+rVV10 single point with band energies, 6 runs (10 atoms, 288 k-points, spin-polarised): from 1.9 min (bands at 64 k-points) to 2.6 min (bands at 320 k-points) on 16 vCPUs (Intel Xeon), summing to 14 min.", "BoltzTraP2, band interpolation and Boltzmann transport (10 atoms, 22 bands, 566 irreducible k-points): 15 s on 4 vCPUs (AMD EPYC).", "Together these used 3.6 vCPU-hours."]}}